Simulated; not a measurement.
{"formula": "CoSn", "space_group": "P6/mmm", "property": "magnetic moments under pressure", "method": {"name": "r²SCAN, from cells of slightly less and more volume with the shape and atoms relaxed, at 0 K", "program": "dft", "known_error": "In our tests of r²SCAN on three strongly magnetic metals, the net moment's fall with pressure was within 12% of the measured one in two of them, but three times too small in YFe₂, and in 29 crystals whose d ln m/d ln V was 1 or more, another meta-GGA found no magnetic order in half, and typically differed by a factor of two in the rest."}, "notes": ["The values leave out spin–orbit coupling.", "The remaining notes are on the crystal's structure and ground state.", "r²SCAN puts the magnetic metals Cr, Fe and Co too low in energy beside many of their compounds, so one that has been made can seem unstable, most of all where that element is among its competing phases. r²SCAN puts grey tin, the reference for Sn, about 0.1 eV per atom too far below white tin, the metal (against the real difference in Mehl et al., arXiv:2010.07168). So a metal's formation energy can be about 0.1 eV too high for each Sn atom, as our fit to measured intermetallics also finds, with a wide scatter. That changes its energy above the hull only where elemental Sn is a competing phase."], "caution": "Some of these results are doubtful; see the notes after them.", "values": {"log_moment_slope_with_log_volume": null, "hydrostatic_bulk_modulus_GPa": null}, "structure": {"cell": {"a": 5.246, "c": 4.194}, "sites": [["Co", "3f", 0.5, 0, 0], ["Sn", "1a", 0, 0, 0], ["Sn", "2d", "1/3", "2/3", 0.5]], "relaxed_in": "r²SCAN", "starting_structure": "a calculated one from the Materials Project"}, "ground_state": {"method": "r²SCAN", "program": "dft", "energy_above_hull_meV_per_atom": 64, "magnetic_order": "antiferromagnetic", "kind_of_order_is_decided_in_this_method": false}, "notes_on_the_results": {"notes": ["Under pressure the cell has a strain that costs next to nothing, so no slope is given.", "Its elastic constants didn't settle whether the structure is mechanically stable, and these results are for it with its symmetry kept.", "The remaining notes are on the crystal's structure and ground state.", "Learned potentials relaxed some other structures of this formula and put them higher, and DFT didn't calculate them, so one may still be lower.", "The magnetic order is undecided, since the lowest states are too close to rank with confidence. DFT often gives a metal weak moments that the real one lacks, so this one's may not be real."]}, "run_times": {"this_property": ["r²SCAN relaxation in a fixed cell, 4 runs (12 atoms, 500 k-points, spin-polarised, 3 steps): 54 s to 6.4 min each on 16 vCPUs, summing to 14 min.", "r²SCAN relaxation in a fixed cell, with its SCF unconverged, 2 runs (12 atoms, 500 k-points, spin-polarised): 2.0 to 2.2 min each on 16 vCPUs.", "Together these used 4.9 vCPU-hours."]}}